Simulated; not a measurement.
{"material": "amorphous B₃₄Si₂₉N₂₁H₁₆ at 2.310 g/cm³", "family": "covalent amorphous films", "design": {"base": "B", "second": "H", "second_percent": 16, "third": "N", "third_percent": 21, "fourth": "Si", "fourth_percent": 29, "packing": 91}, "nominal_atomic_percent": {"B": 34.0, "H": 16.0, "N": 21.0, "Si": 29.0}, "method": "One cell of this glass, which learned potentials quenched from the melt and DFT then relaxed. One cell's values scatter about the glass's. Springs hindered gas molecules from forming while it was hot, and where there is Si they also hinder any O from bonding to C or H. The density is an input. So fast a quench leaves far more dangling bonds than a real film has, and the composition may really crystallise or unmix. VASP then calculated the cells in r²SCAN+rVV10 at one k-point, without spin. A cell counts as relaxed if no force is over 0.15 eV/Å. A learned potential proposes how the ions follow a strain or a field, and directions in which it slides are pinned. That can leave one cell's modulus a fifth too high. The moduli are Voigt's averages, an upper bound. Neighbours are counted within 0.4 Å of the sum of their covalent radii but not across four-membered rings, and their means are over the atoms other than hydrogen. The mean bond length averages each kind of bond's median, and leaves out bonds to hydrogen. The formation energy is from the elements' crystals and molecules, whose runs had their own cutoff and k-meshes, with no correction. The electrons' responses are plain r²SCAN's. The spectrum is of independent electrons on a finer mesh, with the empty bands raised by HSE06's shift. The index is at 633 nm, from ε∞ in a finite field, with that spectrum's dispersion. A defect's absorption can pull a cell's index below √ε∞.", "check_against_measurements": {"summary": "Against measurements on deposited films, at their measured densities, this method's mean error, and its root-mean-square error in a change, were: Young's modulus 15% high and 31% (9 cases, and 4 with no value); index 31% high and 76% (10 cases, and 7 with no value); dielectric constant κ 4% low and 23% (13 cases, and 1 with no value). Over amorphous materials of all sorts, they were 1% high and 2% for 50 bond lengths, and 1% high and 13% for 53 coordination numbers. The index did no better than predicting no change. No formation energy or thermal conductivity was compared.", "properties": {"Young's modulus": {"bar": "missed, with an error in a change of 31%, against a bar of 22% and 143% for predicting no change", "least_change_taken_as_resolved": "37%"}, "dielectric constant κ": {"bar": "missed, with an error in a change of 23%, against a bar of 15% and 40% for predicting no change", "least_change_taken_as_resolved": "27%"}, "mean bond length": {"bar": "missed, with an error in a change of 2.7% among films, against a bar of 2% and 22% for predicting no change", "least_change_taken_as_resolved": "4%"}, "mean coordination number": {"bar": "missed, with an error in a change of 13% (15% among films), against a bar of 10% and 69% for predicting no change", "least_change_taken_as_resolved": "17%"}}, "failed": {"refractive index": "an error in a change of 76%, against a bar of 3.5% and 18% for predicting no change"}}, "caution": "Some of these results are doubtful; see the notes after them.", "atoms_in_the_cell": {"B": 38, "H": 18, "N": 24, "Si": 33}, "density_g_per_cm3": 2.31, "youngs_modulus_gpa": 150.817, "mean_coordination": 3.895, "mean_bond_length_angstrom": 1.838, "formation_energy_ev_per_atom": -0.26, "pressure_gpa": 2.342, "static_dielectric_constant": 10.601, "refractive_index": 2.966, "bulk_modulus_gpa": 102.25, "shear_modulus_gpa": 60.127, "electronic_dielectric_constant": 7.553, "hse06_gap_between_levels_at_gamma_ev": 1.312, "failures": [], "structure_from_the_learned_potential": {"cubic_cell_side_angstrom": 10.674, "positions_angstrom": {"B": [[7.969, 3.099, 3.814], [2.285, 5.831, 1.481], [9.286, 5.2, 9.441], [5.074, 6.765, 4.657], [10.038, 6.992, 4.982], [3.302, 8.378, 4.316], [8.887, 4.84, 6.076], [7.03, 7.65, 9.708], [5.14, 2.942, 2.152], [8.69, 7.984, 9.151], [1.301, 9.804, 5.156], [2.05, 3.381, 2.979], [8.406, 7.566, 0.178], [5.029, 5.448, 8.833], [9.969, 1.363, 2.119], [9.254, 6.555, 8.334], [5.567, 9.146, 5.15], [1.365, 7.406, 5.201], [10.08, 0.419, 6.164], [5.704, 0.388, 9.984], [2.36, 4.015, 1.445], [2.819, 0.634, 9.007], [4.254, 2.11, 5.915], [4.309, 10.513, 8.947], [7.075, 6.361, 0.281], [8.824, 5.836, 0.455], [9.75, 6.822, 9.978], [9.765, 8.633, 5.444], [7.659, 4.953, 10.069], [9.634, 5.413, 2.133], [6.575, 6.01, 9.235], [10.023, 2.82, 6.633], [5.882, 6.272, 1.61], [7.496, 4.586, 6.889], [7.947, 5.357, 8.358], [1.876, 6.15, 7.317], [3.581, 0.025, 4.969], [7.555, 7.022, 8.135]], "H": [[10.032, 4.328, 9.146], [1.834, 8.225, 7.097], [7.197, 3.909, 10.405], [5.966, 7.291, 2.247], [6.691, 5.356, 6.325], [7.554, 7.036, 3.3], [10.069, 6.618, 7.469], [6.958, 9.647, 7.87], [0.23, 7.138, 10.221], [9.104, 9.057, 8.842], [6.568, 0.395, 9.049], [5.36, 5.592, 4.664], [2.355, 3.545, 8.759], [6.23, 8.522, 9.787], [4.888, 6.296, 0.87], [4.097, 7.525, 7.529], [4.622, 10.42, 7.791], [4.661, 4.618, 10.349]], "N": [[0.941, 3.578, 3.902], [10.612, 9.845, 5.583], [1.613, 0.889, 8.33], [0.652, 6.265, 4.568], [8.445, 8.655, 5.92], [1.774, 8.603, 4.365], [0.171, 1.683, 6.151], [8.834, 0.489, 6.862], [4.685, 4.377, 7.896], [2.033, 4.913, 6.549], [4.329, 1.252, 4.67], [7.223, 1.841, 3.92], [4.171, 9.414, 4.755], [2.164, 6.204, 8.735], [8.817, 6.17, 5.258], [3.045, 2.473, 6.547], [5.598, 2.299, 6.301], [7.335, 4.375, 3.615], [3.838, 7.099, 3.968], [10.133, 4.137, 6.094], [1.704, 7.366, 6.573], [6.392, 10.292, 5.487], [5.952, 7.727, 5.283], [2.252, 0.118, 5.518]], "Si": [[8.482, 9.324, 1.094], [7.661, 9.969, 6.643], [6.604, 1.642, 2.233], [4.36, 9.168, 1.498], [10.021, 3.054, 3.209], [3.618, 2.145, 3.104], [10.221, 0.227, 0.443], [7.003, 2.056, 9.405], [3.75, 6.99, 8.89], [3.825, 6.949, 2.166], [0.269, 1.6, 9.32], [0.651, 6.345, 2.542], [9.699, 10.216, 2.841], [1.545, 9.59, 0.68], [6.128, 3.393, 7.55], [3.478, 8.987, 10.052], [1.544, 5.698, 10.275], [3.057, 0.437, 1.529], [0.758, 8.653, 2.663], [4.057, 1.476, 10.294], [1.764, 1.341, 6.644], [3.057, 3.898, 7.525], [6.365, 10.283, 1.061], [4.084, 3.534, 0.596], [8.912, 1.877, 7.988], [8.306, 5.802, 3.503], [6.125, 1.24, 5.04], [7.469, 7.234, 6.151], [0.995, 3.478, 0.017], [9.641, 3.857, 0.932], [0.902, 4.618, 5.265], [8.377, 1.979, 0.826], [5.903, 4.584, 2.686]]}}, "structure_relaxed_by_dft": {"cubic_cell_side_angstrom": 10.674, "positions_angstrom": {"B": [[7.98, 3.147, 3.841], [2.295, 5.84, 1.504], [9.256, 5.241, 9.494], [5.102, 6.772, 4.631], [10.064, 6.966, 5.014], [3.345, 8.38, 4.301], [8.891, 4.828, 6.053], [7.025, 7.722, 9.734], [5.108, 2.938, 2.241], [8.695, 8.025, 9.18], [1.335, 9.792, 5.14], [2.06, 3.37, 3.016], [8.4, 7.636, 0.214], [5.025, 5.505, 8.842], [9.935, 1.473, 2.005], [9.251, 6.578, 8.38], [5.6, 9.138, 5.155], [1.425, 7.396, 5.178], [10.12, 0.408, 6.129], [5.736, 0.565, 9.95], [2.354, 4.025, 1.474], [2.969, 0.632, 8.885], [4.301, 2.093, 5.967], [4.228, 10.285, 8.589], [7.045, 6.428, 0.302], [8.79, 5.91, 0.497], [9.746, 6.878, 10.02], [9.785, 8.617, 5.485], [7.605, 5.005, 10.121], [9.632, 5.396, 2.129], [6.559, 6.08, 9.252], [10.033, 2.801, 6.61], [5.85, 6.278, 1.621], [7.511, 4.635, 6.888], [7.926, 5.387, 8.396], [1.865, 6.155, 7.318], [3.617, 0.0, 4.982], [7.57, 7.075, 8.179]], "H": [[10.009, 4.366, 9.197], [1.883, 8.246, 7.054], [7.115, 3.991, 10.483], [5.96, 7.32, 2.223], [6.727, 5.488, 6.307], [7.596, 7.086, 3.249], [10.054, 6.614, 7.497], [7.015, 9.689, 7.918], [0.211, 7.198, 10.302], [9.114, 9.095, 8.859], [5.553, 10.307, 9.103], [5.404, 5.598, 4.609], [2.379, 3.53, 8.768], [6.232, 8.598, 9.821], [4.905, 6.284, 0.819], [4.037, 7.46, 7.541], [4.639, 9.645, 7.654], [4.673, 4.551, 10.413]], "N": [[0.923, 3.604, 3.898], [10.645, 9.826, 5.578], [1.646, 0.895, 8.291], [0.67, 6.269, 4.578], [8.461, 8.617, 5.927], [1.815, 8.597, 4.333], [0.196, 1.686, 6.108], [8.874, 0.468, 6.818], [4.701, 4.403, 7.92], [2.045, 4.92, 6.559], [4.371, 1.232, 4.716], [7.252, 1.879, 3.961], [4.208, 9.396, 4.769], [2.112, 6.203, 8.744], [8.841, 6.149, 5.214], [3.075, 2.488, 6.53], [5.64, 2.265, 6.38], [7.312, 4.415, 3.634], [3.873, 7.102, 3.936], [10.143, 4.14, 6.113], [1.705, 7.38, 6.557], [6.436, 10.276, 5.487], [5.973, 7.711, 5.286], [2.283, 0.098, 5.503]], "Si": [[8.462, 9.405, 1.104], [7.689, 9.957, 6.656], [6.618, 1.69, 2.261], [4.379, 9.204, 1.441], [10.01, 3.181, 3.137], [3.614, 2.135, 3.206], [10.22, 0.214, 0.379], [7.043, 1.943, 9.294], [3.696, 6.986, 8.924], [3.852, 6.966, 2.123], [0.354, 1.607, 9.295], [0.638, 6.346, 2.528], [9.779, 10.323, 2.765], [1.547, 9.657, 0.681], [6.172, 3.422, 7.591], [3.405, 8.992, 10.026], [1.544, 5.64, 10.284], [3.069, 0.436, 1.664], [0.782, 8.673, 2.638], [3.96, 1.427, 10.395], [1.796, 1.333, 6.624], [3.083, 3.896, 7.537], [6.354, 10.365, 1.027], [4.07, 3.486, 0.658], [8.972, 1.819, 7.975], [8.302, 5.821, 3.478], [6.165, 1.243, 5.087], [7.453, 7.177, 6.181], [1.034, 3.45, 0.027], [9.638, 3.933, 0.792], [0.908, 4.613, 5.286], [8.309, 2.107, 0.771], [5.87, 4.583, 2.704]]}}, "notes_on_the_results": {"known_limit": "A later test found that the cells of amorphous B₃₄Si₂₉N₂₁H₁₆ at 2.310 g/cm³ (a packing of 91) have partly unmixed. On average, N is 38% of the atoms in a cell's richer half and 2% in the other, where a random mix would give about 27% and 15%. The means over the cells may therefore depend on their size, and needn't be a uniform film's. "}, "run_times": ["melt and quenches on learned NEPs in LAMMPS, and an anneal on PET-MAD-S 1.6, 6 runs (110 to 115 atoms): 4,275 to 5,546 s each on 4 vCPUs (AMD EPYC).", "r²SCAN+rVV10 relaxation in VASP, 6 runs (110 to 115 atoms): 563 to 1,434 s each on 16 vCPUs (AMD EPYC, Intel Xeon).", "r²SCAN response to a field in VASP, with no result: 5,870 s on 16 vCPUs (AMD EPYC).", "r²SCAN+rVV10 elastic constants in VASP, 5 runs (110 to 113 atoms): 688 to 1,520 s each on 16 vCPUs (AMD EPYC).", "HSE06 levels in VASP, 4 runs (112 to 113 atoms): 61 to 94 s each on 16 vCPUs (AMD EPYC).", "r²SCAN optical spectrum in VASP, 4 runs (112 to 113 atoms): 225 to 498 s each on 16 vCPUs (AMD EPYC, Intel Xeon).", "r²SCAN response to a field in VASP, 3 runs (112 to 113 atoms): 815 to 1,480 s each on 16 vCPUs (AMD EPYC, Intel Xeon).", "r²SCAN+rVV10 force constants in VASP, 3 runs (112 to 113 atoms): 381 to 499 s each on 16 vCPUs (AMD EPYC).", "r²SCAN+rVV10 elastic constants in VASP, with no result: 1,051 s on 16 vCPUs (AMD EPYC)."]}